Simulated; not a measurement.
{"formula": "LaCr2Al20", "space_group": "Fd-3m", "property": "orbital make-up of the electronic states", "method": {"name": "r²SCAN, with Löwdin's projections of the states", "program": "our DFT code", "known_error": "In our tests on 61 crystals, our DFT code and VASP agreed within 0.05 eV on a centre and 1 point on a share nine times in ten, but another choice of orbitals often changes a share by 10 to 60% of itself, and typically moves a centre by 0.1 eV, or by 0.3 for an early metal's d and 0.7 for a metal's p."}, "notes": ["Our DFT code projects the states on free atoms' orbitals, made orthogonal by Löwdin's method, and our own script averages over energy, so counts and shares are approximate.", "A shell's centre is the mean energy of the middle 80% of its filled states, over all its element's atoms, and its marks are the means around their 10% and 90% points. Its count includes its share of the bonds, so a formally empty shell has one too.", "Energies are from the Fermi level, and states are counted down to −12 eV, or −17 for La 5d, Cr 3d and Al 3p. A shell may have gaps between its marks, so its centre is a mean and needn't be a level. Weight in a distant band can pull a mark far out, and the centre too.", "Densities of states are of both spins, and are converged to about 5%, except beside narrow peaks and in dips. Those at the Fermi level are averaged over about 0.1 eV, so beside a steep edge they take in its tail.", "The rest of the states lies in shells that aren't named, such as most elements' outer s, or in no orbital, as between the atoms. Most metals' empty p shells aren't projected on, so their neighbours' counts and shares take in part of that weight.", "The d shell of La is wide enough to take in part of the neighbours' states, so its weight in the filled states and at the Fermi level can be too high.", "The f shell of La is empty in the free atom, so its count is mixed in from other states, and its weight in the filled states and at the Fermi level depends much on the projection.", "The remaining notes are on the crystal's structure and ground state.", "r²SCAN puts the magnetic metals Cr, Fe and Co too low in energy beside many of their compounds, so one that has been made can seem unstable, most of all where that element is among its competing phases.", "r²SCAN can give a metal moments that are too large, or that the real one lacks, and can choose the wrong order."], "structure": {"origin_choice": 2, "cell": {"a": 14.443}, "sites": [["La", "8a", 0.125, 0.125, 0.125], ["Cr", "16d", 0.5, 0.5, 0.5], ["Al", "16c", 0, 0, 0], ["Al", "48f", 0.4894, 0.125, 0.125], ["Al", "96g", 0.0579, 0.0579, 0.3277]], "relaxed_in": "r²SCAN", "starting_structure": "a measured one from the Crystallography Open Database"}, "values": {"filled_shells": {"La 5d": {"electrons_per_atom": 2.8, "centre_eV": -3.08, "lower_mark_eV": -6.3, "upper_mark_eV": -0.7}, "La 4f": {"electrons_per_atom": 0.3, "centre_eV": -1.02, "lower_mark_eV": -3.5, "upper_mark_eV": -0.1}, "Cr 3d": {"electrons_per_atom": 5.6, "centre_eV": -2.24, "lower_mark_eV": -4.5, "upper_mark_eV": -0.5}, "Al 3p": {"electrons_per_atom": 2.1, "centre_eV": -4.35, "lower_mark_eV": -8.8, "upper_mark_eV": -1.0}}, "states_at_the_fermi_level_per_eV_per_atom": 0.44, "mean_states_per_eV_per_atom_in_ranges_from_the_fermi_level": {"−1.5 to 0 eV": 0.36, "−0.3 to 0 eV": 0.38, "0 to 0.3 eV": 0.38, "0 to 1.5 eV": 0.47}, "shares_at_the_fermi_level_percent": {"Al 3p": 46, "Cr 3d": 19, "La 5d": 5, "La 4f": 3, "the rest": 27}, "states_at_the_fermi_level_per_eV_per_atom_of_its_element": {"La 5d": 0.49, "La 4f": 0.26, "Cr 3d": 0.96, "Al 3p": 0.23}}, "ground_state": {"method": "r²SCAN", "program": "our DFT code", "energy_above_hull_meV_per_atom": 4, "magnetic_order": "ferromagnetic"}, "notes_on_the_results": {"notes": ["Within 1.5 eV of the Fermi level the density of states, per eV and atom and averaged over about 0.1 eV, is highest (0.54) at the upper end of that range. Within 1.5 eV of the Fermi level it is lowest (0.25) at −1.10 eV."]}, "run_times": {"this_property": ["Our DFT code, r²SCAN single point with density of states (46 atoms, 5×5×5 k-mesh, 8×8×8 k-mesh for the density of states, spin-polarised): 2.0 min on 16 vCPUs (AMD EPYC)."]}}